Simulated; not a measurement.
{"formula": "Ag6AuZn", "space_group": "Amm2", "property": "orbital make-up of the electronic states", "method": {"name": "r²SCAN, with Löwdin's projections of the states", "program": "our DFT code", "known_error": "In our tests on 61 crystals, our DFT code and VASP agreed within 0.05 eV on a centre and 1 point on a share nine times in ten, but another choice of orbitals often changes a share by 10 to 60% of itself, and typically moves a centre by 0.1 eV, or by 0.3 for an early metal's d and 0.7 for a metal's p."}, "notes": ["Our DFT code projects the states on free atoms' orbitals, made orthogonal by Löwdin's method, and our own script averages over energy, so counts and shares are approximate.", "A shell's centre is the mean energy of the middle 80% of its filled states, over all its element's atoms, and its marks are the means around their 10% and 90% points. Its count includes its share of the bonds, so a formally empty shell has one too.", "In our tests against measurement (in arXiv:1505.05245 and arXiv:2007.11150), r²SCAN put the d states of Zn and Cd 1.6 to 3.2 eV too high.", "Energies are from the Fermi level, and states are counted down to −12 eV, or −17 for Zn 3d. A shell may have gaps between its marks, so its centre is a mean and needn't be a level. Weight in a distant band can pull a mark far out, and the centre too.", "Densities of states are of both spins, and are converged to about 5%, except beside narrow peaks and in dips. Those at the Fermi level are averaged over about 0.1 eV, so beside a steep edge they take in its tail.", "These states are calculated without spin–orbit coupling, which would split Au 5d."], "caution": "Some of these results are doubtful; see the notes after them.", "values": {"filled_shells": {"Ag 4d": {"electrons_per_atom": 9.9, "centre_eV": -4.83, "lower_mark_eV": -6.3, "upper_mark_eV": -3.4}, "Au 5d": {"electrons_per_atom": 9.8, "centre_eV": -4.49, "lower_mark_eV": -6.3, "upper_mark_eV": -3.0}, "Zn 3d": {"electrons_per_atom": 10.0, "centre_eV": -7.61, "lower_mark_eV": -7.7, "upper_mark_eV": -7.0}}, "states_at_the_fermi_level_per_eV_per_atom": 0.28, "mean_states_per_eV_per_atom_in_ranges_from_the_fermi_level": {"−1.5 to 0 eV": 0.26, "−0.3 to 0 eV": 0.29, "0 to 0.3 eV": 0.28, "0 to 1.5 eV": 0.26}, "shares_at_the_fermi_level_percent": {"Ag 4d": 11, "Au 5d": 3, "the rest": 86}, "states_at_the_fermi_level_per_eV_per_atom_of_its_element": {"Ag 4d": 0.04, "Au 5d": 0.074, "Zn 3d": 0.004}}, "structure": {"cell": {"a": 4.696, "b": 5.767, "c": 9.997}, "sites": [["Ag", "2a", 0, 0, 0], ["Ag", "2b", 0.5, 0, 0.1649], ["Ag", "4d", 0, 0.2484, 0.75], ["Ag", "4e", 0.5, 0.2491, 0.9133], ["Au", "2a", 0, 0, 0.5047], ["Zn", "2b", 0.5, 0, 0.6612]], "relaxed_in": "r²SCAN", "starting_structure": "a calculated one from the Alexandria database"}, "ground_state": {"method": "r²SCAN", "program": "our DFT code", "energy_above_hull_meV_per_atom": 27, "magnetic_order": "none"}, "notes_on_the_results": {"notes": ["Within 1.5 eV of the Fermi level the density of states, per eV and atom and averaged over about 0.1 eV, is highest (0.30) at −0.30 eV. Within 1.5 eV of the Fermi level it is lowest (0.20) at +0.60 eV.", "The rest of the states lies in shells that aren't named, such as most elements' outer s, or in no orbital, as between the atoms. At the Fermi level it is so large that the named shells are a poor description. Most metals' empty p shells aren't projected on, so their neighbours' counts and shares take in part of that weight."]}, "run_times": {"this_property": ["Our DFT code, r²SCAN single point with density of states (8 atoms, 392 k-points, 2,366-point k-mesh for the density of states): 34 s on 16 vCPUs (AMD EPYC)."]}}